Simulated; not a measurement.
{"material": "amorphous SiO₂/largely crystalline HfO₂ with an oxide layer of 75% Ta and 25% In", "family": "dipole layers between amorphous silica and largely crystalline hafnia", "design": {"dopant": "In", "codopant": "Ta", "share": 75}, "added_cations_1e14_per_cm2": {"In": 1.81, "Ta": 5.44}, "method": "Learned potentials made this structure. NEP89 quenched the two films, and PET-MAD relaxed them, and then, with every mass set to 25 u, melted the middle of the stack at 5000 K, held it at 3200 K for 4.5 ps, cooled it to 1400 K in 9 ps and then to 100 K, and relaxed it. r²SCAN at 500 eV (PAW, Γ point, dipole correction) then relaxed it for up to 12 steps, towards 0.12 eV/Å. Atoms tagged 0 stayed where the potentials put them, and those tagged 2 moved as one body. The undoped stacks' and crystalline oxides' values were calculated beforehand in the DFT code, with the same PAW files. A threshold shift is the vacuum step of a blank, which is the same stack with a layer of HfO₂, less this stack's.", "check_against_measurements": "This method missed its check: for six elements, differences between mean shifts were 0.32 V off, where 0.25 was allowed and predicting no change gives 0.44. That supports a large change's direction, and not its size. The other quantities are unchecked. No measured shift was compared for In.", "limits": "There is no silicon channel, gate metal or fixed charge, and the layer was put at the interface by hand. The potentials have no explicit long-range electrostatics. PET-MAD's energies favour large dipoles more than r²SCAN's do, so it probably exaggerates differences between layers. The slab's free faces can set its gap. The melt's height is fixed by an assumed volume for each oxide, which the added thickness mostly repeats.", "note": "This is one small glass. Its step scatters from glass to glass by 0.6 to 1.2 V, depending on the layer, so only the mean of many is a prediction. A state's shares are as the DFT code divides it among the atoms, and another division would give other shares.", "zero_of_the_shifts": "The blank only adds HfO₂ to HfO₂, which should shift nothing, yet its vacuum step lies 0.26 ± 0.05 V from that of the stack with no layer, for an unknown cause. So the zero of these shifts is unsure by about that much, and those from the blank were mostly more negative than the measured ones. This layer's mean shift is negative from the blank and positive from the stack with no layer, so the calculation doesn't show which way it moves a threshold.", "threshold_shift_of_all_cells_V": {"mean": -0.148, "standard_error": 0.063, "cells": 125, "mean_from_the_stack_with_no_layer": 0.108}, "r2SCAN": {"vacuum_step_hafnia_less_silica_eV": -0.936, "slab_gap_eV": 3.887, "highest_filled_state_shares": {"Si": 0.0, "O": 0.96, "Hf": 0.03, "In": 0.0, "Ta": 0.01}, "lowest_empty_state_shares": {"Si": 0.02, "O": 0.47, "Hf": 0.06, "In": 0.26, "Ta": 0.19}, "threshold_shift_V": -0.46, "largest_force_left_eV_per_angstrom": 0.08, "dopants": {"In": {"effective_coordination_number": 4.33, "oxygen_bond_angstrom": 2.082, "share_of_its_oxygens_on_Si": 0.22, "share_of_its_oxygens_on_Hf": 0.78}, "Ta": {"effective_coordination_number": 5.55, "oxygen_bond_angstrom": 1.97, "share_of_its_oxygens_on_Si": 0.19, "share_of_its_oxygens_on_Hf": 0.77}}, "Si_O_Si_bridges": 44, "oxygens_on_one_Si": 8, "O_O_bonds": 0}, "structure_from_the_learned_potentials": {"cell_angstrom": [10.5, 10.5, 29.0], "elements": "Si O O Si O O O O O O O O O O Si O O O O Si O Si O Si O O O Si O O Si O Si Si O O O O O Si O O Si Si Si Si Si O O O O O O Si Si O O O Si Si Si Si O O O O O O Si Si O O O O Hf O O Hf Hf O O Hf O O O O O Hf Hf O O Hf Hf O O Hf O O O O O Hf O O O Hf Hf Hf O O Hf O O O Hf O O O O O O O O Hf O Hf Hf Hf Hf O O O O O O O O Hf Hf Hf Hf O O O O O In Ta O O O O O Ta O O Ta Ta O O O O In O Ta O Ta O O O", "tags": "10011111001101001000000010101101100110010001010000011001001111001111100122122122222111111222112121112121222112121222112211221121211122121222111111111111111111111111111111", "positions_angstrom": [[5.746, 5.532, 9.662], [6.033, 1.217, 6.09], [3.886, 8.082, 8.406], [2.996, 4.592, 11.063], [3.312, 3.324, 12.062], [0.413, 7.056, 12.084], [9.586, 0.279, 10.022], [7.193, 4.843, 10.078], [4.447, 2.524, 7.817], [1.002, 2.716, 5.054], [2.64, 10.326, 16.563], [7.676, 9.167, 9.87], [8.086, 0.843, 7.776], [1.536, 7.624, 9.574], [3.244, 1.565, 8.346], [6.092, 9.52, 7.622], [1.523, 4.106, 10.464], [9.304, 9.105, 7.825], [6.905, 5.936, 5.819], [1.547, 9.244, 5.657], [5.449, 5.414, 8.069], [9.769, 4.477, 8.286], [0.288, 3.91, 7.186], [2.596, 6.413, 5.78], [6.58, 3.188, 13.306], [10.462, 9.365, 5.378], [7.942, 1.497, 11.71], [6.982, 0.121, 6.792], [0.979, 5.247, 18.246], [4.419, 4.768, 10.254], [2.14, 1.703, 5.668], [9.493, 4.333, 11.689], [6.4, 8.556, 10.687], [4.805, 9.402, 8.593], [7.857, 9.764, 5.724], [9.765, 3.178, 9.31], [2.732, 6.123, 11.532], [8.753, 5.523, 7.596], [1.642, 5.239, 5.182], [3.686, 1.84, 11.484], [5.622, 3.816, 5.918], [9.032, 7.354, 5.761], [8.516, 5.862, 6.032], [9.453, 0.863, 11.553], [4.952, 2.414, 6.266], [2.756, 9.644, 12.9], [9.152, 8.893, 6.19], [4.192, 6.049, 5.761], [2.104, 0.169, 5.116], [2.278, 7.878, 5.075], [9.487, 4.816, 5.171], [3.071, 1.772, 9.96], [3.074, 0.674, 12.471], [5.515, 5.344, 6.433], [2.284, 7.912, 8.158], [5.19, 9.519, 10.151], [2.138, 6.531, 7.335], [2.01, 1.713, 7.304], [8.629, 10.122, 8.909], [1.711, 7.352, 11.175], [0.05, 3.436, 10.75], [8.616, 5.394, 10.708], [3.814, 0.082, 8.184], [1.738, 9.137, 7.261], [9.811, 5.587, 9.592], [0.113, 2.029, 11.547], [5.963, 7.064, 10.182], [5.3, 1.664, 11.533], [6.581, 1.774, 12.529], [0.465, 4.179, 5.596], [3.65, 2.209, 5.319], [6.408, 0.612, 13.718], [7.323, 10.161, 23.88], [2.075, 3.15, 23.898], [7.343, 8.397, 19.776], [2.075, 10.154, 23.885], [4.518, 6.646, 23.946], [4.559, 10.225, 17.83], [5.947, 3.15, 22.406], [9.762, 3.153, 23.944], [7.322, 3.157, 23.874], [0.702, 10.155, 22.414], [9.764, 6.657, 23.937], [3.346, 10.204, 19.513], [6.082, 6.65, 20.12], [8.908, 1.623, 18.554], [5.866, 6.719, 16.715], [7.281, 4.944, 19.831], [3.051, 8.589, 15.661], [2.074, 6.657, 23.896], [4.518, 3.144, 23.941], [0.704, 3.156, 22.423], [2.248, 4.999, 19.791], [8.621, 9.936, 19.594], [10.087, 4.904, 22.128], [1.762, 1.7, 16.567], [2.111, 8.402, 21.934], [0.908, 10.206, 20.234], [0.486, 8.365, 18.438], [4.982, 9.492, 15.842], [7.359, 8.404, 21.929], [2.185, 8.442, 19.684], [10.086, 8.406, 22.122], [3.579, 1.757, 17.751], [2.114, 4.907, 21.941], [8.617, 8.405, 23.511], [3.367, 1.397, 23.519], [7.264, 1.196, 19.699], [10.44, 0.151, 16.392], [7.361, 4.912, 21.925], [2.42, 1.649, 19.86], [4.518, 10.147, 23.944], [0.855, 6.657, 20.276], [9.764, 10.155, 23.937], [8.614, 1.405, 23.508], [7.358, 1.405, 21.922], [1.079, 1.472, 18.376], [7.272, 8.468, 15.0], [10.086, 1.408, 22.124], [4.831, 1.398, 22.122], [0.329, 5.152, 14.252], [8.368, 6.542, 11.793], [4.836, 4.901, 22.131], [3.366, 8.396, 23.52], [6.629, 3.086, 20.26], [7.926, 6.781, 16.121], [8.614, 4.904, 23.511], [1.225, 5.176, 16.115], [5.948, 10.15, 22.411], [1.154, 3.21, 20.362], [6.227, 10.102, 20.411], [3.438, 5.371, 17.756], [2.111, 1.409, 21.934], [4.834, 8.398, 22.128], [8.162, 2.48, 15.52], [7.324, 6.656, 23.89], [3.554, 3.389, 19.531], [0.705, 6.655, 22.419], [5.953, 6.651, 22.416], [3.37, 4.898, 23.524], [10.214, 10.402, 18.499], [4.023, 8.878, 13.661], [9.697, 10.332, 12.743], [0.348, 3.164, 16.265], [6.045, 0.997, 18.162], [7.665, 4.798, 16.706], [9.132, 3.266, 17.335], [9.657, 6.263, 13.326], [8.659, 6.741, 20.159], [9.032, 4.674, 18.916], [9.905, 6.161, 16.723], [6.407, 8.716, 12.304], [5.715, 8.571, 18.521], [5.964, 9.34, 14.094], [3.413, 8.144, 17.738], [2.337, 8.777, 11.64], [4.89, 6.754, 18.327], [9.96, 6.556, 18.709], [5.662, 4.8, 18.512], [2.747, 3.552, 16.255], [3.41, 6.765, 19.891], [7.988, 5.507, 14.337], [10.148, 9.705, 14.59], [5.453, 3.484, 16.058], [7.083, 3.832, 15.077], [1.736, 9.526, 14.177], [4.285, 3.633, 17.556], [2.207, 6.825, 15.57], [8.344, 7.664, 17.933], [9.583, 7.693, 14.531]]}, "structure_after_r2SCAN": {"cell_angstrom": [10.5, 10.5, 29.0], "elements": "Si O O Si O O O O O O O O O O Si O O O O Si O Si O Si O O O Si O O Si O Si Si O O O O O Si O O Si Si Si Si Si O O O O O O Si Si O O O Si Si Si Si O O O O O O Si Si O O O O Hf O O Hf Hf O O Hf O O O O O Hf Hf O O Hf Hf O O Hf O O O O O Hf O O O Hf Hf Hf O O Hf O O O Hf O O O O O O O O Hf O Hf Hf Hf Hf O O O O O O O O Hf Hf Hf Hf O O O O O In Ta O O O O O Ta O O Ta Ta O O O O In O Ta O Ta O O O", "tags": "10011111001101001000000010101101100110010001010000011001001111001111100122122122222111111222112121112121222112121222112211221121211122121222111111111111111111111111111111", "positions_angstrom": [[5.808, 5.618, 9.637], [6.033, 1.217, 6.09], [3.886, 8.082, 8.406], [3.037, 4.763, 11.058], [3.35, 3.486, 12.039], [0.518, 7.479, 11.971], [9.726, 0.391, 9.902], [7.267, 4.94, 10.039], [4.447, 2.524, 7.817], [1.002, 2.716, 5.054], [2.885, 10.708, 16.237], [7.751, 9.306, 9.866], [8.086, 0.843, 7.776], [1.531, 7.674, 9.546], [3.244, 1.565, 8.346], [6.092, 9.52, 7.622], [1.577, 4.269, 10.442], [9.304, 9.105, 7.825], [6.905, 5.936, 5.819], [1.547, 9.244, 5.657], [5.449, 5.414, 8.069], [9.769, 4.477, 8.286], [0.288, 3.91, 7.186], [2.596, 6.413, 5.78], [6.754, 3.522, 12.981], [10.462, 9.365, 5.378], [8.031, 1.74, 11.411], [6.982, 0.121, 6.792], [1.304, 5.64, 17.881], [4.473, 4.928, 10.283], [2.14, 1.703, 5.668], [9.564, 4.533, 11.652], [6.498, 8.635, 10.641], [4.805, 9.402, 8.593], [7.857, 9.764, 5.724], [9.777, 3.23, 9.345], [2.769, 6.282, 11.552], [8.753, 5.523, 7.596], [1.642, 5.239, 5.182], [3.778, 2.051, 11.377], [5.622, 3.816, 5.918], [9.032, 7.354, 5.761], [8.516, 5.862, 6.032], [9.516, 1.037, 11.396], [4.952, 2.414, 6.266], [2.963, 9.826, 12.715], [9.152, 8.893, 6.19], [4.192, 6.049, 5.761], [2.104, 0.169, 5.116], [2.278, 7.878, 5.075], [9.487, 4.816, 5.171], [3.05, 1.892, 9.923], [3.267, 0.868, 12.364], [5.515, 5.344, 6.433], [2.284, 7.912, 8.158], [5.242, 9.56, 10.135], [2.138, 6.531, 7.335], [2.01, 1.713, 7.304], [8.703, 10.191, 8.877], [1.854, 7.564, 11.12], [0.113, 3.592, 10.741], [8.695, 5.54, 10.605], [3.814, 0.082, 8.184], [1.738, 9.137, 7.261], [9.919, 5.634, 9.508], [0.192, 2.181, 11.524], [6.058, 7.16, 10.091], [5.394, 1.984, 11.275], [6.698, 2.092, 12.244], [0.465, 4.179, 5.596], [3.65, 2.209, 5.319], [6.503, 0.941, 13.425], [7.688, 10.581, 23.484], [2.441, 3.57, 23.502], [7.671, 8.809, 19.39], [2.441, 10.575, 23.49], [4.884, 7.067, 23.551], [4.883, 10.65, 17.522], [6.313, 3.57, 22.01], [10.128, 3.574, 23.548], [7.688, 3.578, 23.478], [1.068, 10.576, 22.018], [10.13, 7.077, 23.542], [3.678, 10.602, 19.176], [6.432, 7.061, 19.737], [9.225, 2.029, 18.185], [6.103, 7.117, 16.318], [7.623, 5.344, 19.443], [3.273, 8.921, 15.432], [2.44, 7.077, 23.5], [4.884, 3.565, 23.546], [1.07, 3.577, 22.027], [2.595, 5.405, 19.411], [8.936, 10.34, 19.211], [10.453, 5.325, 21.732], [2.062, 2.083, 16.2], [2.477, 8.823, 21.538], [1.251, 10.618, 19.844], [0.789, 8.752, 18.064], [5.216, 9.851, 15.606], [7.725, 8.825, 21.533], [2.511, 8.836, 19.309], [10.451, 8.826, 21.726], [3.861, 2.138, 17.412], [2.48, 5.328, 21.545], [8.983, 8.826, 23.115], [3.732, 1.818, 23.123], [7.592, 1.613, 19.31], [10.701, 0.516, 16.076], [7.726, 5.333, 21.529], [2.737, 2.047, 19.466], [4.884, 10.568, 23.548], [1.207, 7.059, 19.886], [10.13, 10.576, 23.541], [8.98, 1.825, 23.112], [7.724, 1.826, 21.526], [1.374, 1.891, 18.004], [7.62, 9.022, 14.868], [10.452, 1.828, 21.728], [5.197, 1.818, 21.727], [0.547, 5.443, 13.919], [8.525, 6.81, 11.538], [5.202, 5.322, 21.735], [3.732, 8.817, 23.124], [6.966, 3.5, 19.868], [8.18, 7.15, 15.818], [8.98, 5.325, 23.115], [1.481, 5.51, 15.767], [6.314, 10.571, 22.016], [1.505, 3.63, 19.964], [6.551, 10.519, 20.003], [3.756, 5.769, 17.44], [2.476, 1.83, 21.538], [5.2, 8.819, 21.733], [8.432, 2.819, 15.152], [7.69, 7.076, 23.494], [3.91, 3.784, 19.187], [1.071, 7.076, 22.023], [6.319, 7.072, 22.021], [3.736, 5.318, 23.128], [10.53, 10.81, 18.137], [4.241, 9.131, 13.492], [9.632, 10.498, 12.586], [0.624, 3.508, 15.879], [6.352, 1.45, 17.78], [7.925, 5.138, 16.374], [9.422, 3.657, 16.959], [9.802, 6.54, 13.1], [9.01, 7.149, 19.799], [9.369, 5.053, 18.571], [10.165, 6.479, 16.398], [6.575, 8.792, 12.245], [6.017, 8.963, 18.157], [6.211, 9.677, 13.922], [3.677, 8.518, 17.453], [2.608, 8.966, 11.424], [5.209, 7.142, 17.996], [10.291, 6.948, 18.348], [5.975, 5.217, 18.152], [3.032, 3.953, 15.951], [3.763, 7.162, 19.562], [8.123, 5.858, 14.024], [10.287, 9.955, 14.385], [5.713, 3.786, 15.732], [7.316, 4.149, 14.756], [1.879, 9.707, 13.924], [4.578, 4.021, 17.237], [2.454, 7.151, 15.275], [8.632, 8.036, 17.584], [9.732, 7.935, 14.348]]}, "run_times": ["melt and quench of 2 cells with the learned potential PET-MAD, 64 runs (170 atoms): 2,376 to 5,275 s each on 4 vCPUs (AMD EPYC, Intel Xeon).", "r²SCAN relaxation, 128 runs (170 atoms): 103 to 959 s each on 16 vCPUs (AMD EPYC, Intel Xeon).", "HSE06 single point, 4 runs (170 atoms): 453 to 756 s each on 16 vCPUs (AMD EPYC, Intel Xeon)."]}